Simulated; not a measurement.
{"formula": "Zr4FeRh", "space_group": "I422", "property": "electric field gradients and quadrupole couplings", "method": {"name": "r²SCAN", "program": "dft", "known_error": "In our tests on 74 crystals, none a known magnet or with a U, 83 quadrupole couplings lay typically 10% from the measured ones, but small ones can be far off, and in four salts with nearly degenerate d orbitals Fe's Mössbauer splittings were mostly 1.6 to 3 times too large."}, "notes": ["The gradients are for atoms at rest. Vzz is the tensor's principal value of largest size. A coupling is the size of eQVzz/h, for the isotope's tabulated quadrupole moment Q (Stone, IAEA, INDC(NDS)-0833, 2021).", "The gradients are those of the magnetic state, whose order, uneven filling of the orbitals or slight distortion can give a site a gradient or an asymmetry that the structure's symmetry forbids. Where it makes a site's atoms differ, the largest is given. An NQR line leaves out the hyperfine field of that order, which would split it.", "The remaining notes are on the crystal's structure and ground state.", "r²SCAN puts the magnetic metals Cr, Fe and Co too low in energy beside many of their compounds, so one that has been made can seem unstable, most of all where that element is among its competing phases.", "r²SCAN can give a metal moments that are too large, or that the real one lacks, and can choose the wrong order."], "caution": "Some of these results are doubtful; see the notes after them.", "values": {"sites": {"Zr": {"Vzz_1e21_V_per_m2": -7.85, "asymmetry": 0.79, "Vzz_axis": "at right angles to c", "isotope": "91Zr", "quadrupole_coupling_size_MHz": 33.4, "highest_NQR_line_MHz": 9.15}, "Fe": {"Vzz_1e21_V_per_m2": -0.83, "asymmetry": 0.0}, "Rh": {"Vzz_1e21_V_per_m2": -7.19, "asymmetry": 0.0}}}, "structure": {"cell": {"a": 6.618, "c": 5.348}, "sites": [["Zr", "8j", 0.1628, 0.6628, 0.25], ["Fe", "2a", 0, 0, 0], ["Rh", "2b", 0, 0, 0.5]], "relaxed_in": "r²SCAN", "starting_structure": "a calculated one, made by putting other elements into a structure from the Materials Project or the Crystallography Open Database and relaxing it with the learned potential PET-OMat"}, "ground_state": {"method": "r²SCAN", "program": "dft", "energy_above_hull_meV_per_atom": 62, "magnetic_order": "ferromagnetic"}, "notes_on_the_results": {"notes": ["At Fe and Rh, a coarser mesh of k-points may change the gradient by up to a quarter, or by 0.04 × 10²¹ V/m² where it is small.", "The remaining notes are on the crystal's structure and ground state.", "Another structure of this formula, one from Alexandria in space group P4/mcc, lies 9 meV per atom below the crystal."]}, "run_times": {"this_property": ["r²SCAN single point with electric field gradients, 2 runs (6 atoms, spin-polarised): 39 s (12×12×12 k-mesh) and 76 s (15×15×15 k-mesh) on 16 vCPUs (AMD EPYC)."]}}